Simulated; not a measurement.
{"formula": "InZr3S6", "space_group": "P2_1/m", "property": "relaxed structure and formation energy", "method": {"name": "r²SCAN", "program": "dft", "known_error": "On compounds other than oxides and halides in our tests, it missed measured formation enthalpies by 0.06 eV per atom and volumes by 1.6% on average. Its competing phases and elements may have used any of our builds. Put on one zero, their energies agreed within 0.13 meV per atom in nine of ten, but about one magnetic run in fifty ended in another state."}, "notes": ["A learned potential took the relaxation's first steps, and DFT finished it. No distortion of lower symmetry was looked for, except any that an order of spins or orbitals brings, so the crystal may be unstable against one.", "The hull is built from a list of measured and predicted phases of these elements, in the same method. Most of those were relaxed by a learned potential and then loosely by DFT, which in a few left the potential's cell as it was.", "In our tests the cohesive energies of 22 transition metals missed by 0.4 eV per atom on average, and a compound carries its elements' errors in proportion.", "The states at the Fermi level are averaged over about 0.1 eV.", "A label such as Zr1 counts that element's sites, in the structure's order.", "The formation energy is relative to tetragonal In, ω-Zr (lower in r²SCAN than its usual form) and orthorhombic S₈.", "Our list of phases has no other structure of this formula, so none was compared."], "caution": "Some of these results are doubtful; see the notes after them.", "values": {"formation_energy_eV_per_atom": -1.54, "energy_above_hull_meV_per_atom": 76, "cohesive_energy_eV_per_atom": 5.26, "band_gap_eV": 0.0, "states_at_fermi_level_per_eV_per_atom": 0.4, "unenhanced_sommerfeld_coefficient_mJ_per_K2_per_mol_of_atoms": 0.95, "density_g_per_cm3": 4.46, "volume_Å3_per_atom": 21.64, "magnetic_order": "antiferromagnetic", "kind_of_order_is_decided_in_this_method": false, "net_moment_μB_per_formula_unit": 0.0, "dimensions_of_bonding": 3, "is_polar": false, "nearest_neighbours_Å": {"Zr–S": 2.52, "In–S": 2.93}, "neighbours": {"In": "8 S at 2.93 to 3.26 Å and 2 In at 3.69 Å", "Zr1 and Zr2": "6 S at 2.52 to 2.70 Å [ZrS₆ octahedron, angles 82 to 98°]", "Zr3": "7 S at 2.52 to 2.79 Å", "S1": "2 Zr at 2.52 Å (94° apart) and 3 In (1 at 2.93 and 2 at 3.17 Å)", "S2": "4 Zr (1 at 2.61, 2 at 2.64 and 1 at 2.70 Å)", "S3": "4 Zr (2 at 2.66, 1 at 2.67 and 1 at 2.71 Å)", "S4 and S6": "3 Zr at 2.54 to 2.72 Å and 2 In at 3.08 to 3.26 Å", "S5": "3 Zr (2 at 2.52 and 1 at 2.79 Å) and 1 In at 3.11 Å"}, "shortest_distances_of_other_pairs_Å": {"Zr–Zr": 3.69}, "lowest_mixture_of_other_formulas": [{"formula": "Zr5S8", "space_group": "R-3m", "share_of_atoms": 0.65, "formation_energy_eV_per_atom": -1.854, "structure_is_by_analogy": true}, {"formula": "InS", "space_group": "P6_3/mmc", "share_of_atoms": 0.2, "formation_energy_eV_per_atom": -0.707, "structure_is_by_analogy": true}, {"formula": "ZrS2", "space_group": "P-3m1", "share_of_atoms": 0.15, "formation_energy_eV_per_atom": -1.793, "structure_is_from": "the Materials Project"}], "energy_above_that_mixture_meV_per_atom": 76}, "structure": {"cell": {"a": 11.083, "b": 3.692, "c": 11.107, "beta": 107.79}, "sites": [["In", "2e", 0.0513, 0.25, 0.1844], ["Zr", "2e", 0.1475, 0.25, 0.5867], ["Zr", "2e", 0.4586, 0.25, 0.3478], ["Zr", "2e", 0.6699, 0.25, 0.9925], ["S", "2e", 0.1693, 0.25, 0.9813], ["S", "2e", 0.3739, 0.25, 0.543], ["S", "2e", 0.4991, 0.25, 0.123], ["S", "2e", 0.6952, 0.25, 0.7561], ["S", "2e", 0.7986, 0.25, 0.2507], ["S", "2e", 0.9172, 0.25, 0.5857]], "relaxed_in": "r²SCAN", "before_relaxation": {"source": "a calculated one from the Alexandria database", "space_group": "P2_1/m", "cell": {"a": 11.133, "b": 3.688, "c": 11.171, "beta": 107.91}, "sites": [["In", "2e", 0.0526, 0.25, 0.185], ["Zr", "2e", 0.1465, 0.25, 0.5877], ["Zr", "2e", 0.4593, 0.25, 0.3504], ["Zr", "2e", 0.6685, 0.25, 0.9925], ["S", "2e", 0.1696, 0.25, 0.9815], ["S", "2e", 0.3717, 0.25, 0.5417], ["S", "2e", 0.5002, 0.25, 0.1242], ["S", "2e", 0.6949, 0.25, 0.7568], ["S", "2e", 0.7979, 0.25, 0.2489], ["S", "2e", 0.9161, 0.25, 0.5854]]}}, "notes_on_the_results": {"notes": ["Through its 8 S, In shares faces with 2 In and 1 Zr, edges with 2 In and 6 Zr, and corners with 6 Zr. Through its 6 S, Zr1 shares edges with 3 In and 4 Zr, and corners with 2 In and 5 Zr (Zr–S–Zr 119 to 138°). Through its 6 S, Zr2 shares edges with 1 In and 6 Zr, and corners with 2 In and 4 Zr (Zr–S–Zr 119 to 148°). Through its 7 S, Zr3 shares a face with 1 In, edges with 2 In and 6 Zr, and corners with 2 In and 3 Zr.", "The InS in the mixture lies 5 meV per atom below a measured form, which is in space group Pnnm (COD 1540925).", "The magnetic order is undecided, since the lowest states are too close to rank with confidence. DFT often gives a metal weak moments that the real one lacks, so this one's may not be real."]}, "run_times": {"relaxation_and_ground_state": ["The learned potential PET-MAD, first guess at the structure, which DFT may not use (20 atoms): 11 s on 4 vCPUs (AMD EPYC).", "r²SCAN single point (20 atoms, 20 k-points, spin-polarised): 38 s on 4 vCPUs (Intel Xeon).", "r²SCAN single point, 13 runs (light settings): from 8 s (20 atoms, 96 k-points, spin-polarised) to 85 s (40 atoms, 48 k-points, spin-polarised) on 16 vCPUs, summing to 8.5 min.", "r²SCAN relaxation, 7 runs: from 39 s (20 atoms, 90 k-points, spin-polarised, 4 steps) to 3.7 min (20 atoms, 220 k-points, spin-polarised, 5 steps) on 16 vCPUs (Intel Xeon), summing to 13 min.", "r²SCAN single point with band energies (40 atoms, 110 k-points, bands at 94 k-points, spin-polarised): 2.4 min on 16 vCPUs (Intel Xeon).", "Together these used 6.6 vCPU-hours."]}}